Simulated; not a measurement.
{"formula": "LaMg2Ni9", "space_group": "R-3m", "property": "shifts of the vibrations at Γ with pressure", "method": {"name": "harmonic modes at Γ, from force constants by displacements in r²SCAN, in cells with 2% less and more volume, with the shape and atoms relaxed, in the same magnetic order", "program": "The DFT code, with our own scripts for the modes and their slopes", "known_error": "In our only test on a metal, Sb, the slope was nearly twice the measured one, while in 14 insulators without moments, half of 62 measured slopes, all under 10 cm⁻¹ per GPa, were met within 0.4."}, "notes": ["A Grüneisen parameter is −d ln ν/d ln V, and a slope is that times the frequency over the bulk modulus, both at zero pressure and 0 K.", "In our tests, two codes' Grüneisen parameters differed by up to 0.15 for lines above 170 cm⁻¹, and mostly by up to 0.4 for those from 90 to 150, and none under 90 was compared. For a line near 90 cm⁻¹ that pressure softens fast, they were −5.9 and −4.4.", "In our tests on 20 non-magnetic metals in r²SCAN, 1.5 times the k-points along each axis changed the highest line's Grüneisen parameter by 3% or less in 18, and by 10 and 14% in the other two.", "The k-points can move a metal's low modes far: in our tests a denser mesh raised one by half in one metal, and made a large imaginary one real in another."], "caution": "Some of these results are doubtful; see the notes after them.", "structure": {"cell": {"a": 4.866, "c": 23.522}, "sites": [["La", "3a", 0, 0, 0], ["Mg", "6c", 0, 0, 0.1451], ["Ni", "3b", 0, 0, 0.5], ["Ni", "6c", 0, 0, 0.3337], ["Ni", "18h", 0.1652, 0.8348, 0.248]], "relaxed_in": "r²SCAN", "starting_structure": "a measured one from the Crystallography Open Database"}, "values": {"highest_mode_slope_cm-1_per_GPa": 5.6, "highest_mode_gruneisen_parameter": 2.41, "least_gruneisen_parameter_of_modes_from_50_cm-1": 0.0, "modes": [{"frequency_cm-1": 100, "symmetry": "A2u", "allowed_in": "infrared", "gruneisen_parameter": 1.3, "slope_cm-1_per_GPa": 0.9, "kinetic_energy_and_motion": "La 76%, Ni 24%"}, {"frequency_cm-1": 106, "symmetry": "Eg", "allowed_in": "Raman", "gruneisen_parameter": 1.2, "slope_cm-1_per_GPa": 0.9, "kinetic_energy_and_motion": "Ni 99%"}, {"frequency_cm-1": 109, "symmetry": "Eu", "allowed_in": "infrared", "gruneisen_parameter": 1.3, "slope_cm-1_per_GPa": 1.0, "kinetic_energy_and_motion": "La 49%, Ni 42%"}, {"frequency_cm-1": 120, "symmetry": "Eg", "allowed_in": "Raman", "gruneisen_parameter": 1.4, "slope_cm-1_per_GPa": 1.2, "kinetic_energy_and_motion": "Ni 100%"}, {"frequency_cm-1": 139, "symmetry": "A1u", "allowed_in": "neither Raman nor infrared", "gruneisen_parameter": 0.0, "slope_cm-1_per_GPa": 0.0, "kinetic_energy_and_motion": "Ni 100%"}, {"frequency_cm-1": 140, "symmetry": "A2g", "allowed_in": "neither Raman nor infrared", "gruneisen_parameter": 0.0, "slope_cm-1_per_GPa": 0.0, "kinetic_energy_and_motion": "Ni 100%"}, {"frequency_cm-1": 155, "symmetry": "Eu", "allowed_in": "infrared", "gruneisen_parameter": 1.1, "slope_cm-1_per_GPa": 1.2, "kinetic_energy_and_motion": "Ni 92%"}, {"frequency_cm-1": 168, "symmetry": "Eu", "allowed_in": "infrared", "gruneisen_parameter": 1.4, "slope_cm-1_per_GPa": 1.7, "kinetic_energy_and_motion": "Ni 71%, La 19%"}, {"frequency_cm-1": 183, "symmetry": "Eu", "allowed_in": "infrared", "gruneisen_parameter": 2.09, "slope_cm-1_per_GPa": 2.7, "kinetic_energy_and_motion": "Ni 55%, Mg 45%"}, {"frequency_cm-1": 191, "symmetry": "A1g", "allowed_in": "Raman", "gruneisen_parameter": 1.78, "slope_cm-1_per_GPa": 2.4, "kinetic_energy_and_motion": "Ni 98%"}, {"frequency_cm-1": 204, "symmetry": "Eu", "allowed_in": "infrared", "gruneisen_parameter": 1.87, "slope_cm-1_per_GPa": 2.7, "kinetic_energy_and_motion": "Ni 79%, Mg 15%"}, {"frequency_cm-1": 206, "symmetry": "Eg", "allowed_in": "Raman", "gruneisen_parameter": 1.79, "slope_cm-1_per_GPa": 2.6, "kinetic_energy_and_motion": "Ni 96%"}, {"frequency_cm-1": 207, "symmetry": "A1g", "allowed_in": "Raman", "gruneisen_parameter": 1.76, "slope_cm-1_per_GPa": 2.6, "kinetic_energy_and_motion": "Ni 100%"}, {"frequency_cm-1": 228, "symmetry": "A2u", "allowed_in": "infrared", "gruneisen_parameter": 1.88, "slope_cm-1_per_GPa": 3.1, "kinetic_energy_and_motion": "Mg 64%, Ni 33%"}, {"frequency_cm-1": 230, "symmetry": "Eg", "allowed_in": "Raman", "gruneisen_parameter": 1.95, "slope_cm-1_per_GPa": 3.2, "kinetic_energy_and_motion": "Ni 97%"}, {"frequency_cm-1": 240, "symmetry": "A2u", "allowed_in": "infrared", "gruneisen_parameter": 1.76, "slope_cm-1_per_GPa": 3.0, "kinetic_energy_and_motion": "Ni 88%"}, {"frequency_cm-1": 243, "symmetry": "Eu", "allowed_in": "infrared", "gruneisen_parameter": 2.3, "slope_cm-1_per_GPa": 4.0, "kinetic_energy_and_motion": "Ni 87%"}, {"frequency_cm-1": 247, "symmetry": "A1g", "allowed_in": "Raman", "gruneisen_parameter": 1.7, "slope_cm-1_per_GPa": 3.0, "kinetic_energy_and_motion": "Mg 97%"}, {"frequency_cm-1": 270, "symmetry": "A2u", "allowed_in": "infrared", "gruneisen_parameter": 2.27, "slope_cm-1_per_GPa": 4.4, "kinetic_energy_and_motion": "Ni 81%, Mg 19%"}, {"frequency_cm-1": 271, "symmetry": "Eg", "allowed_in": "Raman", "gruneisen_parameter": 1.8, "slope_cm-1_per_GPa": 3.5, "kinetic_energy_and_motion": "Mg 93%"}, {"frequency_cm-1": 311, "symmetry": "A1g", "allowed_in": "Raman", "gruneisen_parameter": 2.33, "slope_cm-1_per_GPa": 5.2, "kinetic_energy_and_motion": "Ni 99%"}, {"frequency_cm-1": 323, "symmetry": "A2u", "allowed_in": "infrared", "gruneisen_parameter": 2.41, "slope_cm-1_per_GPa": 5.6, "kinetic_energy_and_motion": "Ni 100%"}], "bulk_modulus_GPa": 140, "percent_change_of_axes_for_1_percent_of_volume": {"a": 0.35, "c": 0.3}}, "ground_state": {"method": "r²SCAN", "program": "dft", "energy_above_hull_meV_per_atom": 8, "magnetic_order": "ferromagnetic"}, "notes_on_the_results": {"notes": ["If it's really a metal, free electrons largely hide the infrared lines.", "A separate calculation of its harmonic spectrum, by frozen waves, found no imaginary mode at its own wavevectors.", "The remaining notes are on the crystal's structure and ground state.", "DFT often gives a metal weak moments that the real one lacks, so this one's may not be real."]}, "run_times": {"this_property": ["r²SCAN relaxation in a fixed cell, 5 runs (12 atoms, 500 k-points, spin-polarised): from 17 s (1 step) to 32 s (3 steps) on 16 vCPUs (AMD EPYC), summing to 2.1 min.", "r²SCAN finite-difference Γ-point phonons with their ground state, 3 runs (12 atoms, 500 k-points, spin-polarised): 13 to 16 min each on 16 vCPUs (AMD EPYC), summing to 43 min.", "Together these used 12 vCPU-hours."]}}